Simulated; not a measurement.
{"formula": "C4H4N6O4", "space_group": "P2_1/c", "property": "refractive index and optical absorption", "method": {"name": "r²SCAN+rVV10 by independent particles, moved to HSE06's gap, without excitons, local fields, phonons or spin–orbit coupling", "program": "dft", "known_error": "In our tests on three crystals of molecules or rare-gas atoms the refractive index was 6 to 9% too high, partly because their relaxed cells are denser than the measured ones."}, "notes": ["Local fields, which are strong in a molecule or a molecular ion, would lower the index most along its bonds, and can halve the birefringence, though they hardly changed a carbonate's.", "The onsets rest on HSE06's gap, which is too narrow in such crystals, and leave out excitons, which lower a real edge and so take back much of that error, or reverse it. In our two tests, that gap lay 0.3 and 0.4 eV above the measured edge of absorption.", "Coordinates of k are in the reciprocal axes of the conventional cell."], "caution": "The crystal's structure or ground state is in some doubt; see the notes after the results.", "values": {"refractive_index_at_long_wavelengths": 2.05, "electronic_permittivity": 4.22, "refractive_index_at_589_nm": 2.33, "refractive_index_at_589_nm_by_polarisation": {"perpendicular to the ab plane": 1.51, "along b": 2.27, "along a": 2.98}, "birefringence_at_long_wavelengths": 0.981, "birefringence_at_589_nm": 1.467, "abbe_number": null, "onset_of_direct_absorption_at_1_per_μm_eV": 2.63, "onset_above_band_gap_eV": 0.06, "onset_of_direct_absorption_at_10_per_μm_eV": 2.7, "direct_absorption_at_589_nm_per_μm": 0, "efficiency_of_an_ideal_solar_cell_0.5_μm_thick_by_direct_absorption_percent": 9.7}, "structure": {"cell": {"a": 8.961, "b": 12.795, "c": 6.243, "beta": 106.11}, "sites": [["C", "4e", 0.0387, 0.1145, 0.271], ["C", "4e", 0.0907, 0.2217, 0.2819], ["C", "4e", 0.2745, 0.0567, 0.2605], ["C", "4e", 0.3349, 0.1624, 0.2821], ["H", "4e", 0.0452, 0.1234, 0.7776], ["H", "4e", 0.1131, 0.705, 0.7287], ["H", "4e", 0.4409, 0.6327, 0.2173], ["H", "4e", 0.5105, 0.2638, 0.3024], ["O", "4e", 0.1577, 0.494, 0.2552], ["O", "4e", 0.2057, 0.6566, 0.209], ["O", "4e", 0.3048, 0.6196, 0.702], ["O", "4e", 0.4933, 0.0198, 0.7398], ["N", "4e", -0.0003, 0.6963, 0.7194], ["N", "4e", 0.1167, 0.5862, 0.2317], ["N", "4e", 0.1308, 0.037, 0.2565], ["N", "4e", 0.2383, 0.2405, 0.2902], ["N", "4e", 0.367, 0.533, 0.7397], ["N", "4e", 0.4799, 0.1873, 0.2924]], "relaxed_in": "r²SCAN+rVV10", "starting_structure": "a measured one from the Crystallography Open Database"}, "ground_state": {"method": "r²SCAN+rVV10", "program": "dft", "energy_above_hull_meV_per_atom": 463, "magnetic_order": "none"}, "notes_on_the_results": {"notes": ["Every transition is moved up by 0.70 eV, which makes the least direct gap 2.63 eV, as in HSE06. The band gap in HSE06 is 2.58 eV, and without phonons nothing is absorbed between the two.", "The transition across r²SCAN+rVV10's least direct gap, at a point near k = (0.07, 0, −0.38), is weak: its Kane energy 2|p|²/m is 0.14 eV, as a mean over polarisations. The first transition at that point whose mean Kane energy is 1 eV or more lies 0.12 eV higher. But absorption is strong just above that gap, so the transition across the least direct gap doesn't describe the edge.", "Some polarisation reaches 1 per μm at 2.63 eV, and at 2.96 eV all of them do, a spread of 0.33 eV. The first polarisation lies along a and the last perpendicular to the ab plane, 89° apart.", "Up to 10 eV, the mean ε₂, smoothed by 0.1 eV, has 5 peaks, of which the lowest in energy and the most prominent are 8.4 at 3.0 eV, 4.8 at 4.0 eV, 2.7 at 6.9 eV and 2.0 at 8.9 eV.", "The mean index rises by 0.5184 from 656 to 486 nm, for an Abbe number of 2.6, which doesn't count, since the crystal absorbs at or near those wavelengths.", "Sunlight (AM1.5G) offers 5.3 mA/cm² above the band gap of 2.58 eV, of which a film 500 nm thick on a mirror, with no reflection at its front, absorbs 4.7 by direct transitions. With only the radiative loss of a perfect absorber with that gap, a film's efficiency would be 9.7%.", "The remaining notes are on the crystal's structure and ground state.", "Its volume ends 6% smaller than in the measured structure from which it began. The calculation leaves out thermal and zero-point expansion.", "In our tests on crystals of molecules, so narrow a gap in r²SCAN+rVV10 was typically 25 to 40% narrower than HSE06's, which may itself be too narrow."]}, "run_times": {"this_property": ["HSE06 single point with band energies (72 atoms, 12 k-points, bands at 9 k-points): 58 s on 32 vCPUs (Intel Xeon).", "r²SCAN+rVV10 single point with independent-particle optics (72 atoms, 36 k-points, 18-point k-mesh for the optics, 318 bands, k·p interpolation between the k-points): 68 s on 16 vCPUs (Intel Xeon).", "r²SCAN+rVV10 single point with independent-particle optics (72 atoms, 36 k-points, 1 k-point for the optics, 92 empty bands): 69 s on 16 vCPUs (Intel Xeon).", "Together these used 67 vCPU-minutes."]}}